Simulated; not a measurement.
{"material": "amorphous In₆₆Hf₂₈Zn₆ oxide", "nominal_atomic_percent": {"Hf": 10.73, "In": 25.29, "O": 61.69, "Zn": 2.3}, "how_its_cells_were_made": "The learned potential PET-MAD-S 1.6 cooled 6 melts of about 103 atoms (starting temperature 3900 to 4500 K) at 97 to 260 K/ps, with its pressure corrected to DFT's, to 45% of their starting temperature, and then to 300 K in a few ps. VASP, in r²SCAN+rVV10 without spin, then relaxed each glass's atoms and volume at 0 K. Springs kept the hot anions from pairing. So fast a quench leaves more disorder than a real glass has, and the composition may really crystallise or unmix.", "cell": "Number 6 of 6. One cell's values scatter about the glass's.", "atoms_in_the_cell": {"Hf": 11, "In": 26, "O": 63, "Zn": 2}, "structure": {"method": "A learned potential's quench, last relaxed in r²SCAN+rVV10 by our DFT code.", "cubic_cell_side_angstrom": 11.056, "positions_angstrom": {"Hf": [[3.92, 6.46, 7.11], [10.18, 2.12, 1.21], [2.21, 9.41, 5.39], [0.49, 3.92, 3.58], [7.08, 6.28, 10.16], [4.05, 0.39, 0.15], [5.72, 5.46, 2.12], [8.85, 5.02, 1.75], [8.16, 7.16, 7.24], [4.65, 1.02, 6.69], [4.4, 9.28, 2.39]], "In": [[1.14, 6.8, 1.45], [7.2, 2.79, 10.68], [6.92, 4.13, 7.57], [3.77, 7.5, 10.78], [7.12, 11.02, 2.02], [9.87, 4.26, 9.21], [1.28, 1.9, 6.18], [2.64, 3.77, 1.05], [6.17, 9.52, 8.19], [7.98, 1.24, 7.33], [3.05, 9.69, 8.51], [1.85, 4.98, 9.13], [9.1, 8.08, 1.93], [4.41, 3.12, 9.15], [1.02, 9.92, 0.08], [9.06, 10.63, 10.43], [4.07, 3.59, 4.3], [7.46, 9.89, 4.92], [10.38, 10.11, 7.49], [2.09, 0.67, 2.95], [6.57, 6.35, 4.79], [2.97, 6.69, 4.0], [10.03, 0.68, 4.36], [10.35, 7.14, 4.72], [1.17, 1.72, 9.24], [0.49, 7.65, 8.64]], "O": [[2.33, 0.11, 9.9], [9.96, 7.98, 7.06], [9.54, 3.45, 2.87], [3.48, 10.49, 6.58], [11.06, 5.94, 9.72], [5.07, 6.95, 3.44], [3.33, 10.15, 3.85], [6.08, 5.93, 6.85], [0.09, 0.95, 7.65], [3.9, 4.98, 8.5], [10.83, 0.92, 10.75], [8.24, 1.26, 0.69], [8.17, 9.6, 0.91], [10.33, 6.24, 2.51], [1.98, 6.52, 7.68], [11.05, 8.51, 1.19], [8.1, 10.63, 8.63], [2.51, 3.13, 10.08], [9.1, 10.9, 6.02], [5.02, 1.86, 4.92], [0.49, 3.52, 8.28], [8.57, 6.52, 0.31], [1.18, 7.93, 4.41], [2.58, 10.33, 1.42], [6.32, 9.42, 3.24], [6.42, 11.01, 6.5], [6.16, 4.32, 4.03], [8.36, 2.71, 8.82], [10.57, 9.46, 9.52], [5.26, 1.98, 10.68], [3.59, 5.23, 5.44], [7.9, 0.86, 3.79], [8.54, 6.02, 5.57], [4.21, 4.22, 2.28], [10.98, 5.17, 5.05], [1.81, 5.31, 2.91], [9.36, 3.75, 0.12], [0.64, 3.4, 1.52], [3.07, 7.68, 1.98], [2.1, 2.67, 4.15], [4.46, 8.02, 8.5], [2.98, 2.08, 7.39], [1.03, 0.09, 4.93], [7.6, 6.27, 2.8], [5.78, 2.38, 7.74], [10.68, 2.56, 5.09], [10.95, 0.8, 2.52], [2.95, 1.73, 1.35], [7.26, 7.87, 8.99], [7.03, 4.22, 1.21], [3.57, 7.91, 5.69], [7.95, 3.01, 6.06], [5.53, 6.53, 0.37], [2.46, 5.75, 0.08], [6.31, 4.44, 9.62], [9.15, 8.74, 3.96], [1.27, 9.26, 7.29], [4.8, 10.93, 8.89], [5.1, 0.2, 1.86], [4.64, 9.35, 0.28], [8.38, 5.54, 8.47], [2.04, 8.4, 9.98], [6.92, 8.36, 6.24]], "Zn": [[9.42, 4.12, 5.53], [6.89, 2.5, 4.41]]}}, "density": {"method": "The volume that VASP's r²SCAN+rVV10 gave after the learned potential's quench.", "known_error": "It was 4% from the measured density (root mean square) in 45 oxide glasses and dense films.", "g_per_cm3": 7.48}, "thermal_conductivity": {"method": "Calculated by the harmonic theory of Allen and Feldman, in r²SCAN+rVV10 without spin, by our plane-wave PAW DFT code. That relaxed the cell's atoms again at its volume, to 0.003 eV/Å, and found its force constants by perturbation theory, at 500 eV and Γ. They were interpolated to 4×4×4 wavevectors, with the long-ranged forces of the Born charges. A mode's diffusivity sums its couplings to the others by the heat flux, and we gave that sum's delta function a Gaussian's standard deviation of 0.98 meV, which is four spacings of the lower half of the modes. The modes have Bose–Einstein statistics, and the structure is frozen at every temperature. Anharmonicity, the long free paths of sound waves, any electrons' heat and a film's interfaces are left out.", "known_error": "It usually reads low, and it failed its check on films. For about 55 bulk oxide glasses at room temperature, it gave a median 0.8 of the measured value, and 0.65 to 1.1 for eight in ten. About a quarter of those were measured as diffusivities, which we multiplied by our own heat capacities. For 19 oxide and nitride films the median was 0.8 too, but that range was 0.5 to 1.6, and it predicted the changes between one laboratory's films no better than assuming none. In–Zn and In–Ga–Zn oxides read 0.45 to 0.75, and no oxide of Hf or Zr could be checked. Other temperatures are nearly unchecked, and the cold values can be much lower still, as Si₃N₄'s was at 100 K.", "at_300_k_w_per_m_k": 0.778, "along_x_y_and_z_at_300_k_w_per_m_k": [0.806, 0.779, 0.748], "by_temperature_w_per_m_k": {"100 K": 0.425, "150 K": 0.563, "200 K": 0.662, "250 K": 0.73, "300 K": 0.778, "400 K": 0.835, "500 K": 0.866, "600 K": 0.884}}, "dielectric_response": {"method": "Perturbation theory in r²SCAN+rVV10 by our DFT code, on a shifted 2×2×2 mesh, with the ions' part from the harmonic modes at Γ. One soft mode can dominate that part in a cell.", "known_error": "These weren't themselves checked against measurements. In 356 oxide cells both constants were a median 2% above those of a method in VASP, whose static constant erred by about 25% against measured oxides. That one was 1.6 to 1.8 times too high for five of nine films with much La or Zr, and only 0.4 to 0.6 of the four highest measured constants, those of Nb₂O₅, SrTa₂O₆, LaLuO₃ and a bismuth borate.", "electronic_dielectric_constant": 4.29, "static_dielectric_constant": 18.2, "mean_born_charges_e": {"Hf": 4.91, "In": 3.31, "O": -2.29, "Zn": 2.18}}, "notes_on_the_results": {"remarks": ["1 of the 6 melts showed Bragg peaks at first, and ended amorphous only when cooled again, faster."]}, "run_times": ["r²SCAN+rVV10 relaxation, perturbation theory with a field and Allen–Feldman sums in our DFT code (102 atoms): 855 s on 16 vCPUs (AMD EPYC)."]}